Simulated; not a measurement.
{"formula": "LaYSi3", "space_group": "Cmcm", "property": "relaxed structure and formation energy", "method": {"name": "r²SCAN", "program": "dft", "known_error": "On alloys and other crystals with few anions or none in our tests, it missed measured formation enthalpies by 0.05 eV per atom and volumes by 1.5% on average. Its competing phases and elements may have used one too. Put on one zero, their energies agreed within 0.13 meV per atom in nine of ten, but about one magnetic run in fifty ended in another state."}, "notes": ["A learned potential took the relaxation's first steps, and DFT finished it. No distortion of lower symmetry was looked for, except any that an order of spins or orbitals brings, so the crystal may be unstable against one.", "The hull is built from a list of measured and predicted phases of these elements, in the same method. Most of those were relaxed by a learned potential and then loosely by DFT, which in a few left the potential's cell as it was.", "In our tests the cohesive energies of 22 transition metals missed by 0.4 eV per atom on average, and a compound carries its elements' errors in proportion.", "The states at the Fermi level are averaged over about 0.1 eV.", "A label such as Si1 counts that element's sites, in the structure's order.", "Our list of phases has no other structure of this formula, so none was compared."], "structure": {"cell": {"a": 4.403, "b": 24.722, "c": 3.967}, "sites": [["La", "4c", 0, 0.0711, 0.25], ["Y", "4c", 0, 0.7974, 0.25], ["Si", "4c", 0, 0.3787, 0.25], ["Si", "4c", 0, 0.4746, 0.25], ["Si", "4c", 0, 0.6789, 0.25]], "relaxed_in": "r²SCAN", "before_relaxation": {"source": "a calculated one from the Alexandria database", "space_group": "Cmcm", "cell": {"a": 4.375, "b": 24.732, "c": 3.979}, "sites": [["La", "4c", 0, 0.071, 0.25], ["Y", "4c", 0, 0.7975, 0.25], ["Si", "4c", 0, 0.3788, 0.25], ["Si", "4c", 0, 0.4748, 0.25], ["Si", "4c", 0, 0.679, 0.25]]}}, "values": {"formation_energy_eV_per_atom": -0.78, "energy_above_hull_meV_per_atom": 15, "cohesive_energy_eV_per_atom": 5.19, "band_gap_eV": 0.0, "states_at_fermi_level_per_eV_per_atom": 0.39, "unenhanced_sommerfeld_coefficient_mJ_per_K2_per_mol_of_atoms": 0.92, "density_g_per_cm3": 4.8, "volume_Å3_per_atom": 21.59, "magnetic_order": "none", "dimensions_of_bonding": 3, "is_polar": false, "nearest_neighbours_Å": {"Si–Si": 2.35, "Y–Si": 2.93, "La–Si": 3.17}, "neighbours": {"La": "12 Si at 3.17 to 3.46 Å, 2 Y at 3.81 Å and 4 La (2 at 3.97 and 2 at 4.04 Å)", "Y": "7 Si (1 at 2.93, 2 at 2.98 and 4 at 3.02 Å), 4 Y at 3.78 Å and 2 La at 3.81 Å", "Si1": "3 Si (1 at 2.37 and 2 at 2.44 Å), 2 Y at 2.98 Å and 4 La at 3.21 Å", "Si2": "3 Si (2 at 2.35 and 1 at 2.37 Å) and 6 La (4 at 3.17 and 2 at 3.25 Å)", "Si3": "2 Si at 2.44 Å (109° apart), 5 Y (1 at 2.93 and 4 at 3.02 Å) and 2 La at 3.46 Å"}, "lowest_mixture_of_other_formulas": [{"formula": "LaY2Si4", "space_group": "Immm", "share_of_atoms": 0.7, "formation_energy_eV_per_atom": -0.835, "structure_is_from": "Alexandria"}, {"formula": "LaSi2", "space_group": "I4_1/amd", "share_of_atoms": 0.3, "formation_energy_eV_per_atom": -0.705, "structure_is_from": "the Materials Project"}], "energy_above_that_mixture_meV_per_atom": 15}, "notes_on_the_results": {"notes": ["The formation energy is relative to double hcp La, hcp Y (ferromagnetic in r²SCAN, unlike the real metal; the moments lower it by about 40 meV per atom) and diamond Si.", "The relaxed crystal is itself among the listed phases, one from Alexandria.", "No lower state came from starting with parallel spins."]}, "run_times": {"relaxation_and_ground_state": ["The learned potential PET-MAD, first guess at the structure, which DFT may not use (10 atoms): 11 s on 4 vCPUs (Intel Xeon).", "r²SCAN single point, 5 runs (10 atoms): from 10 s (144 k-points, light settings) to 21 s (384 k-points) on 4 vCPUs (AMD EPYC), summing to 76 s.", "r²SCAN relaxation (10 atoms, 168 k-points, 5 steps): 10 s on 16 vCPUs (AMD EPYC).", "r²SCAN single point with band energies (10 atoms, 200 k-points, bands at 179 k-points): 11 s on 16 vCPUs (AMD EPYC).", "Together these used 11 vCPU-minutes."]}}